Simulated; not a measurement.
{"formula": "Hg", "space_group": "Cmmm", "property": "electric field gradients and quadrupole couplings", "method": {"name": "r²SCAN", "program": "dft", "known_error": "These runs use's own PAW data, which differ from the ground state's."}, "notes": ["The gradients are for atoms at rest. Vzz is the tensor's principal value of largest size. A coupling is the size of eQVzz/h, for the isotope's tabulated quadrupole moment Q (Stone, IAEA, INDC(NDS)-0833, 2021).", "Spin–orbit coupling is left out, which can move the gradients at and beside Hg. In our tests it moved some heavy elements' by next to nothing, and Bi's in Bi₂Se₃ by over half.", "We haven't compared a gradient at Hg with measurement, so the known error doesn't cover it."], "values": {"sites": {"Hg": {"Vzz_1e21_V_per_m2": -7.41, "asymmetry": 0.1, "Vzz_axis": "along c (towards a neighbouring Hg)", "isotope": "201Hg", "quadrupole_coupling_size_MHz": 69.3, "highest_NQR_line_MHz": 34.7}}}, "structure": {"cell": {"a": 3.214, "b": 5.521, "c": 2.971}, "sites": [["Hg", "2a", 0, 0, 0]], "relaxed_in": "r²SCAN", "starting_structure": "a calculated one from the Materials Project"}, "ground_state": {"method": "r²SCAN", "program": "dft", "energy_above_hull_meV_per_atom": 0, "magnetic_order": "none"}, "notes_on_the_results": {"notes": ["The remaining notes are on the crystal's structure and ground state.", "The crystal's structure is within 0.1 Å of space group P6/mmm.", "The crystal's relaxation began in space group P2_1/c with 6 atoms in the primitive cell, and ended within 0.03 Å of the higher symmetry of space group Cmmm.", "The crystal's relaxation began from a learned potential's guess, far from the starting structure, from which it couldn't be completed."]}, "run_times": {"this_property": ["r²SCAN single point with electric field gradients (1 atom, 38,400 k-points): 44 s on 4 vCPUs (Intel Xeon).", "r²SCAN single point with electric field gradients on a coarser k-mesh as a check (1 atom, 15,548 k-points): 19 s on 4 vCPUs (Intel Xeon).", "Together these used 4.2 vCPU-minutes."]}}